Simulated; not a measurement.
{"formula": "CuGaW2O8", "space_group": "C2/c", "property": "orbital make-up of the electronic states", "method": {"name": "r²SCAN, with Löwdin's projections of the states", "program": "our DFT code", "known_error": "In our tests on 61 crystals, our DFT code and VASP agreed within 0.05 eV on a centre and 1 point on a share nine times in ten, but another choice of orbitals often changes a share by 10 to 60% of itself, and typically moves a centre by 0.1 eV, or by 0.3 for an early metal's d and 0.7 for a metal's p."}, "notes": ["Our DFT code projects the states on free atoms' orbitals, made orthogonal by Löwdin's method, and our own script averages over energy, so counts and shares are approximate.", "A shell's centre is the mean energy of the middle 80% of its filled states, over all its element's atoms, and its marks are the means around their 10% and 90% points. Its count includes its share of the bonds, so a formally empty shell has one too.", "What a shell has below the lowest energy that is counted, as in the 2s bands of N, O and F, is left out, so its count can be short.", "Energies are from the valence-band top, and states are counted down to −12 eV, or −17 for Ga 4s. A shell may have gaps between its marks, so its centre is a mean and needn't be a level. Weight in a distant band can pull a mark far out, and the centre too.", "The shares of the highest filled and the lowest empty state are means over any states that are degenerate with them. Those within 0.3 eV can differ, since a flatter band nearby can outweigh that state.", "The rest of the states lies in shells that aren't named, such as most elements' outer s, or in no orbital, as between the atoms. Most metals' empty p shells aren't projected on, so their neighbours' counts and shares take in part of that weight.", "These states are calculated without spin–orbit coupling, which would split W 5d.", "The remaining notes are on the crystal's structure and ground state.", "r²SCAN binds monovalent Cu in oxides too weakly against divalent Cu and the metal, by about 0.1 eV for each Cu atom in our test against measurement. So it makes Cu₂O unstable against CuO and Cu, though the real one is stable.", "r²SCAN puts Cu's and Ag's filled d levels too high, so such a compound's gap is typically 0.8 to 1.5 eV too narrow, and can close."], "values": {"filled_shells": {"Cu 3d": {"electrons_per_atom": 9.6, "centre_eV": -0.86, "lower_mark_eV": -2.9, "upper_mark_eV": -0.2}, "Ga 4s": {"electrons_per_atom": 0.5, "centre_eV": -8.83, "lower_mark_eV": -9.5, "upper_mark_eV": -5.3}, "Ga 4p": {"electrons_per_atom": 0.7, "centre_eV": -7.01, "lower_mark_eV": -8.3, "upper_mark_eV": -4.5}, "W 5d": {"electrons_per_atom": 3.1, "centre_eV": -6.59, "lower_mark_eV": -8.4, "upper_mark_eV": -2.9}, "O 2p": {"electrons_per_atom": 4.9, "centre_eV": -5.25, "lower_mark_eV": -7.9, "upper_mark_eV": -3.3}}, "shares_within_0.3_eV_of_the_valence_band_top_percent": {"Cu 3d": 76, "O 2p": 15, "W 5d": 6, "the rest": 3}, "shares_within_0.3_eV_of_the_conduction_band_bottom_percent": {"W 5d": 66, "O 2p": 19, "Ga 4s": 5, "Cu 3d": 3, "Ga 4p": 1, "the rest": 6}, "shares_of_the_highest_filled_state_percent": {"Cu 3d": 77, "O 2p": 19, "W 5d": 2, "the rest": 3}, "shares_of_the_lowest_empty_state_percent": {"W 5d": 68, "O 2p": 16, "Cu 3d": 4, "Ga 4s": 4, "the rest": 8}}, "structure": {"cell": {"a": 9.211, "b": 11.369, "c": 4.914, "beta": 90.63}, "sites": [["Cu", "4e", 0, 0.161, 0.25], ["Ga", "4e", 0, 0.6669, 0.25], ["W", "8f", 0.2509, 0.4099, 0.2547], ["O", "8f", 0.1178, 0.3183, 0.0825], ["O", "8f", 0.1215, 0.1951, 0.6087], ["O", "8f", 0.1352, 0.4399, 0.5773], ["O", "8f", 0.144, 0.0488, 0.0573]], "relaxed_in": "r²SCAN", "starting_structure": "a calculated one from the Materials Project"}, "ground_state": {"method": "r²SCAN", "program": "our DFT code", "energy_above_hull_meV_per_atom": 20, "magnetic_order": "none"}, "run_times": {"this_property": ["Our DFT code, r²SCAN single point with density of states (24 atoms, 96 k-points, 704-point k-mesh for the density of states): 43 s on 16 vCPUs (AMD EPYC)."]}}